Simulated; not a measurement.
{"material": "amorphous SiO₂/largely crystalline HfO₂ with an oxide layer of 50% Ra and 50% Yb", "family": "dipole layers between amorphous silica and largely crystalline hafnia", "design": {"dopant": "Yb", "codopant": "Ra", "share": 50}, "added_cations_1e14_per_cm2": {"Ra": 3.63, "Yb": 3.63}, "method": "Learned potentials made this structure. NEP89 quenched the two films, and PET-MAD relaxed them, and then, with every mass set to 25 u, melted the middle of the stack at 5000 K, held it at 3200 K for 4.5 ps, cooled it to 1400 K in 9 ps and then to 100 K, and relaxed it. r²SCAN in VASP at 420 eV (PAW, Γ point, dipole correction) then relaxed it for up to 12 steps, towards 0.12 eV/Å. Atoms tagged 0 stayed where the potentials put them, and those tagged 2 moved as one body. A threshold shift is the vacuum step of a blank, which is the same stack with a layer of HfO₂, less this stack's. The learned potential is poor for open 4f shells, so it melted Lu in place of Yb, and only the DFT relaxation tells the two apart. There Yb is trivalent, with its 4f electrons held in the core, so their levels are left out of the gap. Our DFT code has no PAW file of Eu, Gd or Yb with 4f in the core, so VASP calculated these cells. The undoped ones are our DFT code's.", "check_against_measurements": "This method missed its check: for six elements, differences between mean shifts were 0.32 V off, where 0.25 was allowed and predicting no change gives 0.44. That supports a large change's direction, and not its size. The other quantities are unchecked. No measured shift was compared for Ra. No measured shift was compared for Yb.", "limits": "There is no silicon channel, gate metal or fixed charge, and the layer was put at the interface by hand. The potentials have no explicit long-range electrostatics. PET-MAD's energies favour large dipoles more than r²SCAN's do, so it probably exaggerates differences between layers. The slab's free faces can set its gap. The melt's height is fixed by an assumed volume for each oxide, which the added thickness mostly repeats.", "note": "This is one small glass. Its step scatters from glass to glass by 0.6 to 1.2 V, depending on the layer, so only the mean of many is a prediction. A state's shares are of its weight inside VASP's PAW spheres, and another division would give other shares.", "zero_of_the_shifts": "The blank only adds HfO₂ to HfO₂, which should shift nothing, yet its vacuum step lies 0.26 ± 0.05 V from that of the stack with no layer, for an unknown cause. So the zero of these shifts is unsure by about that much, and those from the blank were mostly more negative than the measured ones.", "threshold_shift_of_all_cells_V": {"mean": -0.791, "standard_error": 0.085, "cells": 128, "mean_from_the_stack_with_no_layer": -0.526}, "r2SCAN": {"vacuum_step_hafnia_less_silica_eV": -1.55, "slab_gap_eV": 4.0, "highest_filled_state_shares": {"O": 0.83, "Si": 0.0, "Hf": 0.1, "Ra": 0.01, "Yb": 0.07}, "lowest_empty_state_shares": {"O": 0.15, "Si": 0.0, "Hf": 0.84, "Ra": 0.0, "Yb": 0.0}, "threshold_shift_V": -0.152, "largest_force_left_eV_per_angstrom": 0.496, "dopants": {"Ra": {"effective_coordination_number": 7.49, "oxygen_bond_angstrom": 2.859, "share_of_its_oxygens_on_Si": 0.38, "share_of_its_oxygens_on_Hf": 0.58}, "Yb": {"effective_coordination_number": 4.12, "oxygen_bond_angstrom": 2.119, "share_of_its_oxygens_on_Si": 0.64, "share_of_its_oxygens_on_Hf": 0.21}}, "Si_O_Si_bridges": 44, "oxygens_on_one_Si": 9, "O_O_bonds": 0}, "structure_from_the_learned_potentials": {"cell_angstrom": [10.5, 10.5, 29.0], "elements": "O O O O O Si Si Si Si O Si Si O O O O O O O O Si Si O O Si Si O O O O Si O O Si Si O O Si O O Si Si Si Si O Si O O O O O O Si Si O O O Si O O O O O Si O O O O O Si O O Hf O Hf Hf Hf Hf O O O O O O O O O O O Hf O O O O O O O O O O O O O O Hf Hf Hf O O O O O Hf Hf Hf O O O O O Hf Hf Hf Hf Hf Hf O Hf O Hf Hf O O O O O Hf Hf O O Hf O O O O O O Ra Ra Yb Ra Yb Yb O O O O Ra Yb O O O", "tags": "011010011110010011100101011000111100001111111011100001110000000000111001221111211121211221222121121212211212212121211212122122221122111121222112111111111111111111", "positions_angstrom": [[1.5, 6.109, 8.358], [10.432, 1.492, 12.081], [0.813, 7.748, 12.416], [9.453, 1.032, 5.031], [6.519, 1.45, 9.745], [4.208, 8.184, 6.036], [9.647, 2.476, 5.826], [7.26, 2.243, 10.937], [0.197, 8.603, 11.193], [4.922, 10.329, 11.02], [8.126, 4.741, 9.19], [3.072, 6.487, 8.225], [7.533, 4.379, 7.728], [0.732, 8.165, 15.069], [8.498, 3.562, 5.413], [2.8, 2.696, 7.35], [2.366, 1.664, 9.656], [1.8, 5.958, 14.22], [2.812, 5.613, 11.886], [9.347, 2.106, 7.389], [7.524, 4.675, 6.141], [0.705, 7.08, 13.887], [7.769, 8.031, 7.47], [1.575, 3.574, 12.987], [6.704, 9.218, 7.5], [0.018, 6.605, 8.659], [7.919, 6.087, 12.275], [3.265, 4.152, 5.266], [8.193, 6.123, 5.757], [9.105, 8.671, 5.23], [2.546, 4.822, 13.29], [7.544, 5.158, 14.726], [9.282, 0.584, 9.536], [8.165, 6.356, 13.853], [9.963, 10.041, 5.543], [0.976, 9.902, 5.023], [5.645, 8.907, 6.315], [2.952, 1.328, 8.215], [6.316, 2.823, 12.08], [3.885, 4.461, 14.101], [6.796, 6.552, 11.218], [5.298, 9.072, 11.984], [9.681, 0.419, 11.117], [3.921, 6.584, 11.284], [9.639, 5.299, 9.035], [2.338, 2.895, 5.794], [8.115, 1.036, 11.739], [3.633, 6.782, 9.721], [7.276, 6.012, 9.785], [3.351, 7.867, 7.39], [0.69, 3.065, 5.662], [9.98, 10.101, 7.165], [4.397, 5.188, 5.904], [5.493, 0.228, 9.537], [6.005, 9.292, 8.966], [5.364, 5.887, 11.534], [5.934, 4.643, 5.701], [2.359, 10.478, 5.638], [3.961, 5.355, 7.473], [3.424, 9.337, 5.216], [2.252, 0.192, 7.271], [2.692, 1.472, 5.044], [4.458, 0.77, 8.479], [8.807, 7.499, 6.363], [10.143, 7.243, 7.226], [4.354, 6.725, 5.29], [9.283, 9.333, 11.77], [9.808, 6.196, 13.998], [8.102, 3.468, 10.221], [9.003, 0.622, 7.946], [7.481, 0.161, 7.517], [0.806, 10.051, 10.847], [3.921, 4.931, 23.548], [5.071, 3.18, 23.973], [7.456, 8.515, 19.689], [5.452, 2.614, 18.552], [0.23, 8.555, 19.68], [1.687, 9.33, 16.461], [10.321, 3.19, 23.977], [1.37, 10.2, 20.281], [6.698, 10.269, 20.376], [7.034, 3.182, 20.107], [2.629, 3.188, 23.923], [2.079, 4.154, 18.037], [5.391, 4.931, 22.159], [4.126, 3.058, 20.075], [6.68, 6.62, 20.337], [5.39, 8.433, 22.156], [10.317, 10.189, 23.972], [9.207, 10.426, 17.207], [7.876, 10.187, 23.922], [7.918, 8.437, 21.965], [5.392, 1.434, 22.154], [9.537, 1.561, 18.501], [2.626, 10.184, 23.919], [9.13, 9.888, 19.838], [1.481, 7.017, 20.272], [2.67, 1.44, 21.964], [5.532, 2.474, 15.237], [2.668, 8.438, 21.96], [1.436, 2.946, 20.237], [5.068, 10.183, 23.969], [5.066, 6.681, 23.971], [8.511, 0.176, 15.34], [5.538, 6.239, 18.217], [1.256, 10.19, 22.446], [2.904, 1.144, 19.916], [7.919, 4.936, 21.967], [10.317, 6.686, 23.973], [10.445, 8.79, 17.703], [7.874, 6.69, 23.922], [4.04, 10.143, 20.254], [6.51, 3.184, 22.447], [8.025, 1.223, 19.867], [1.26, 3.19, 22.448], [0.633, 0.508, 16.579], [5.398, 8.226, 18.878], [7.921, 1.439, 21.966], [9.147, 7.148, 19.71], [7.878, 3.187, 23.924], [8.182, 5.234, 19.92], [3.919, 8.432, 23.545], [9.169, 8.436, 23.55], [0.307, 3.163, 18.212], [6.506, 6.683, 22.448], [9.172, 4.936, 23.551], [2.625, 6.688, 23.915], [3.924, 1.433, 23.548], [7.829, 8.958, 17.739], [2.815, 4.542, 19.811], [6.507, 10.185, 22.447], [0.14, 8.438, 22.16], [6.917, 1.288, 18.168], [9.826, 4.541, 19.101], [4.037, 8.05, 12.046], [3.938, 6.188, 19.517], [9.173, 1.439, 23.551], [3.484, 8.265, 19.88], [0.142, 1.442, 22.16], [2.67, 4.933, 21.962], [1.254, 6.687, 22.444], [2.531, 8.67, 18.208], [3.188, 10.158, 15.645], [0.14, 4.937, 22.158], [6.587, 8.173, 11.472], [5.07, 4.248, 17.55], [3.87, 1.434, 18.119], [9.588, 6.261, 16.872], [9.374, 3.035, 14.052], [5.282, 1.57, 13.389], [5.47, 9.594, 16.605], [1.961, 1.747, 11.656], [5.528, 4.644, 15.387], [7.397, 5.462, 18.118], [7.812, 7.824, 14.361], [10.463, 7.646, 9.916], [3.314, 1.385, 13.143], [2.688, 2.26, 15.637], [8.019, 9.698, 13.539], [5.314, 6.672, 16.37], [5.857, 9.857, 13.326], [10.378, 3.599, 16.375]]}, "structure_after_r2SCAN": {"cell_angstrom": [10.5, 10.5, 29.0], "elements": "O O O O O Si Si Si Si O Si Si O O O O O O O O Si Si O O Si Si O O O O Si O O Si Si O O Si O O Si Si Si Si O Si O O O O O O Si Si O O O Si O O O O O Si O O O O O Si O O Hf O Hf Hf Hf Hf O O O O O O O O O O O Hf O O O O O O O O O O O O O O Hf Hf Hf O O O O O Hf Hf Hf O O O O O Hf Hf Hf Hf Hf Hf O Hf O Hf Hf O O O O O Hf Hf O O Hf O O O O O O Ra Ra Yb Ra Yb Yb O O O O Ra Yb O O O", "tags": "011010011110010011100101011000111100001111111011100001110000000000111001221111211121211221222121121212211212212121211212122122221122111121222112111111111111111111", "positions_angstrom": [[1.5, 6.109, 8.358], [10.426, 1.326, 12.109], [0.71, 7.614, 12.391], [9.453, 1.032, 5.031], [6.429, 1.411, 9.847], [4.208, 8.184, 6.036], [9.647, 2.476, 5.826], [7.232, 2.176, 11.009], [0.121, 8.484, 11.171], [4.821, 10.194, 10.993], [8.115, 4.685, 9.199], [3.072, 6.487, 8.225], [7.533, 4.379, 7.728], [0.502, 7.967, 15.042], [8.498, 3.562, 5.413], [2.8, 2.696, 7.35], [2.321, 1.633, 9.633], [1.74, 5.845, 14.143], [2.758, 5.478, 11.814], [9.347, 2.106, 7.389], [7.524, 4.675, 6.141], [0.573, 6.907, 13.846], [7.769, 8.031, 7.47], [1.471, 3.471, 12.924], [6.704, 9.218, 7.5], [-0.006, 6.535, 8.638], [7.836, 5.963, 12.204], [3.265, 4.152, 5.266], [8.193, 6.123, 5.757], [9.105, 8.671, 5.23], [2.473, 4.698, 13.222], [7.384, 4.997, 14.638], [9.259, 0.572, 9.536], [8.053, 6.186, 13.788], [9.963, 10.041, 5.543], [0.976, 9.902, 5.023], [5.645, 8.907, 6.315], [2.952, 1.328, 8.215], [6.398, 2.714, 12.268], [3.807, 4.251, 14.002], [6.727, 6.47, 11.158], [5.216, 8.969, 11.982], [9.65, 0.306, 11.109], [3.864, 6.487, 11.273], [9.641, 5.206, 9.008], [2.338, 2.895, 5.794], [8.111, 0.948, 11.742], [3.612, 6.783, 9.719], [7.258, 5.978, 9.728], [3.351, 7.867, 7.39], [0.69, 3.065, 5.662], [9.98, 10.101, 7.165], [4.397, 5.188, 5.904], [5.441, 0.173, 9.56], [6.001, 9.271, 8.958], [5.307, 5.773, 11.46], [5.934, 4.643, 5.701], [2.359, 10.478, 5.638], [3.961, 5.355, 7.473], [3.424, 9.337, 5.216], [2.252, 0.192, 7.271], [2.692, 1.472, 5.044], [4.458, 0.77, 8.479], [8.807, 7.499, 6.363], [10.143, 7.243, 7.226], [4.354, 6.725, 5.29], [9.214, 9.225, 11.735], [9.7, 5.974, 13.912], [8.034, 3.416, 10.241], [9.003, 0.622, 7.946], [7.481, 0.161, 7.517], [0.744, 9.922, 10.792], [3.671, 4.516, 23.322], [4.821, 2.765, 23.746], [7.168, 8.11, 19.463], [5.06, 2.179, 18.126], [-0.131, 8.107, 19.591], [1.513, 9.122, 16.416], [10.071, 2.774, 23.75], [1.115, 9.737, 20.083], [6.435, 9.829, 20.199], [6.74, 2.803, 19.89], [2.379, 2.772, 23.697], [1.785, 3.737, 17.848], [5.142, 4.516, 21.932], [3.884, 2.578, 19.79], [6.414, 6.181, 20.121], [5.141, 8.018, 21.93], [10.068, 9.774, 23.745], [9.039, 10.022, 17.247], [7.626, 9.772, 23.696], [7.668, 8.022, 21.738], [5.142, 1.019, 21.927], [9.088, 1.278, 18.361], [2.377, 9.769, 23.693], [8.833, 9.538, 19.539], [1.19, 6.64, 20.067], [2.421, 1.024, 21.738], [5.327, 2.238, 15.48], [2.419, 8.023, 21.733], [1.202, 2.546, 20.058], [4.818, 9.768, 23.743], [4.816, 6.266, 23.745], [8.485, -0.138, 15.358], [5.254, 5.87, 18.131], [1.007, 9.774, 22.22], [2.611, 0.73, 19.678], [7.67, 4.52, 21.741], [10.067, 6.271, 23.746], [10.29, 8.394, 17.622], [7.625, 6.275, 23.696], [3.773, 9.793, 20.099], [6.26, 2.768, 22.22], [7.608, 0.883, 19.648], [1.01, 2.775, 22.222], [0.544, 0.316, 16.939], [5.159, 7.859, 18.752], [7.671, 1.024, 21.739], [8.844, 6.724, 19.517], [7.628, 2.772, 23.697], [7.872, 4.733, 19.661], [3.669, 8.017, 23.319], [8.92, 8.021, 23.324], [0.024, 2.695, 17.972], [6.256, 6.268, 22.221], [8.923, 4.521, 23.325], [2.375, 6.273, 23.689], [3.674, 1.018, 23.321], [7.601, 8.517, 17.55], [2.603, 4.093, 19.564], [6.258, 9.77, 22.22], [-0.109, 8.023, 21.934], [6.504, 0.825, 17.991], [9.533, 4.083, 18.89], [3.979, 7.918, 12.099], [3.642, 5.829, 19.41], [8.923, 1.023, 23.325], [3.251, 7.921, 19.675], [-0.107, 1.027, 21.934], [2.42, 4.518, 21.736], [1.005, 6.272, 22.217], [2.525, 8.33, 17.921], [2.872, 9.897, 15.368], [-0.109, 4.522, 21.932], [6.504, 8.084, 11.434], [4.624, 4.003, 17.467], [3.5, 1.017, 17.841], [9.37, 5.959, 16.773], [9.219, 2.982, 13.785], [5.237, 1.458, 13.532], [5.219, 9.169, 16.348], [1.908, 1.694, 11.626], [5.378, 4.448, 15.375], [7.065, 5.02, 17.889], [7.711, 7.652, 14.306], [10.363, 7.542, 9.902], [3.329, 1.288, 13.005], [2.359, 2.056, 15.464], [7.95, 9.529, 13.522], [5.085, 6.378, 16.286], [5.791, 9.75, 13.318], [10.135, 3.248, 16.191]]}, "run_times": ["melt and quench of 2 cells with the learned potential PET-MAD, 64 runs (162 atoms): 2,057 to 6,083 s each on 4 vCPUs (AMD EPYC, Intel Xeon).", "r²SCAN relaxation in VASP, 128 runs (162 atoms): 1,213 to 7,098 s each on 16 vCPUs (AMD EPYC, Intel Xeon).", "HSE06 single point in VASP, 4 runs (162 atoms): 1,849 to 2,240 s each on 16 vCPUs (AMD EPYC, Intel Xeon)."]}